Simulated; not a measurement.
{"formula": "Tl3Bi2NpTe6", "space_group": "C2/m", "property": "Mössbauer parameters", "of": {"nucleus": "237Np"}, "method": {"name": "r²SCAN+rVV10", "program": "dft", "known_error": "In our tests its isomer shifts missed 6 measured ones by 6 mm/s on average, of a range of 92."}, "notes": ["The parameters are for atoms at rest. They are calculated with harder PAW data than usual. Velocities are for the γ ray of 59.54 keV. The coupling is eQVzz, for the ground level's tabulated quadrupole moment Q of +3886 mb (Stone, IAEA, INDC(NDS)-0833, 2021).", "The isomer shift is against NpAl₂, from the density at the nucleus by a straight line that is fitted to the measured shifts of 6 sites. So few sites, of which only one is in a metal, make the known error itself unsure. The one of Np(VI) was missed by 16 mm/s when it was left out of the fit. We haven't compared this nucleus's calculated couplings with measured ones.", "Spin–orbit coupling is left out, which can move the gradients at and beside Tl, Bi, Np and Te. In our tests it moved some heavy elements' by next to nothing, and Bi's in Bi₂Se₃ by over half.", "The gradients are those of the magnetic state, whose order, uneven filling of the orbitals or slight distortion can give a site a gradient or an asymmetry that the structure's symmetry forbids.", "The remaining notes are on the crystal's structure and ground state.", "A partly filled 5f shell has several states in r²SCAN, and a calculation can end in one that is up to 0.1 eV per atom above the lowest, with another gap and another ranking of the magnetic orders.", "The ground state's moments on neptunium are the spins alone, without the orbital moments that spin–orbit coupling brings. The real moments on neptunium, and their order, may be quite different, or they may vanish.", "The ground state's band edges weren't searched for again with spin–orbit coupling, so its gap with that may be too wide. The ground state's two gaps alone don't show whether spin–orbit coupling has inverted the bands.", "With moments on an open 5f shell, the gap in r²SCAN+rVV10 was typically one to two thirds of HSE06's in our tests, both without spin–orbit coupling, which may narrow them.", "With spin–orbit coupling a gap in r²SCAN+rVV10 is usually too narrow, unless the bands are inverted, so it needn't be nearer the real one than the gap without.", "r²SCAN+rVV10 can choose the wrong magnetic order, or give one to a crystal that really has none."], "caution": "The crystal's structure or ground state is in some doubt; see the notes after the results.", "structure": {"cell": {"a": 7.819, "b": 13.542, "c": 8.391, "beta": 108.13}, "sites": [["Tl", "2a", 0, 0, 0], ["Tl", "4g", 0, 0.3345, 0], ["Bi", "4h", 0, 0.1663, 0.5], ["Np", "2d", 0, 0.5, 0.5], ["Te", "4i", 0.2396, 0, 0.7223], ["Te", "8j", 0.2423, 0.3328, 0.7246]], "relaxed_in": "r²SCAN+rVV10", "starting_structure": "a calculated one from the Alexandria database"}, "values": {"sites": {"Np": {"isomer_shift_mm_per_s": 22, "quadrupole_coupling_mm_per_s": null}}}, "ground_state": {"method": "r²SCAN+rVV10", "program": "dft", "energy_above_hull_meV_per_atom": 8, "magnetic_order": "antiferromagnetic", "kind_of_order_is_decided_in_this_method": false}, "notes_on_the_results": {"notes": ["At Np the calculation gives a quadrupole coupling eQVzz of −2.13 mm/s, from Vzz = −1.09 towards a neighbouring Te and η = 0.14, with Vzz in 10²¹ V/m².", "No quadrupole coupling is given as a value, since the f shell may be partly filled, and this calculation can't be relied on for which of its orbitals are filled.", "No hyperfine field is given, since at Np it usually comes mostly from the 5f electrons' orbital moment, which needs spin–orbit coupling.", "The remaining notes are on the crystal's structure and ground state.", "Its orders lie further apart than couplings of spins could put them, mostly by their fillings of the 5f orbitals, so the order is in doubt."]}, "run_times": {"this_property": ["r²SCAN+rVV10 single point with electric field gradients (24 atoms, 60 k-points, spin-polarised, 800 eV cutoff): 22 min on 32 vCPUs (Intel Xeon)."]}}